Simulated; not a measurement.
{"formula": "KTaS4", "space_group": "C2/c", "property": "relaxed structure and formation energy", "method": {"name": "r²SCAN+rVV10", "program": "dft"}, "notes": ["The values with spin–orbit coupling rest on a further run, with no atom moved. All the others leave it out.", "The hull is built from a list of measured and predicted phases of these elements, in the same method. Most of those were relaxed by a learned potential and then loosely by DFT, which in a few left the potential's cell as it was.", "In our tests the cohesive energies of 22 transition metals missed by 0.4 eV per atom on average, and a compound carries its elements' errors in proportion.", "A label such as S1 counts that element's sites, in the structure's order.", "The formation energy is relative to bcc K, bcc Ta and orthorhombic S₈.", "Our list of phases has no other structure of this formula, so none was compared.", "The gap in r²SCAN+rVV10 is typically 20 to 30% too narrow, by our tests."], "values": {"formation_energy_eV_per_atom": -1.061, "energy_above_hull_meV_per_atom": 49, "cohesive_energy_eV_per_atom": 4.66, "band_gap_eV": 1.12, "gap_is_direct": false, "least_direct_gap_eV": 1.33, "density_g_per_cm3": 3.75, "volume_Å3_per_atom": 25.7, "magnetic_order": "none", "formation_energy_with_spin_orbit_eV_per_atom": -1.059, "band_gap_with_spin_orbit_eV": 1.13, "least_direct_gap_with_spin_orbit_eV": 1.32, "dimensions_of_bonding": 3, "is_polar": false, "nearest_neighbours_Å": {"S–S": 2.08, "Ta–S": 2.41, "K–S": 3.17}, "neighbours": {"K": "8 S (2 at 3.17, 4 at 3.26 and 2 at 3.33 Å)", "Ta": "6 S (2 at 2.41, 2 at 2.42 and 2 at 2.44 Å)", "S1": "1 S at 2.08 Å, 1 Ta at 2.41 Å (S–S–Ta 64°) and 2 K at 3.17 and 3.33 Å", "S2": "2 Ta at 2.42 and 2.44 Å (95° apart) and 2 K at 3.26 Å"}, "shortest_distances_of_other_pairs_Å": {"Ta–Ta": 3.58, "K–Ta": 3.98}, "lowest_mixture_of_other_formulas": [{"formula": "KTaS5", "space_group": "P2_1/c", "share_of_atoms": 0.583, "formation_energy_eV_per_atom": -0.96, "structure_is_from": "the Materials Project"}, {"formula": "KTaS3", "space_group": "Pnma", "share_of_atoms": 0.417, "formation_energy_eV_per_atom": -1.32, "structure_is_from": "our own calculations"}], "energy_above_that_mixture_meV_per_atom": 49}, "structure": {"cell": {"a": 7.744, "b": 12.218, "c": 6.527, "beta": 92.62}, "sites": [["K", "4e", 0, 0.1339, 0.25], ["Ta", "4e", 0, 0.5603, 0.25], ["S", "8f", 0.1064, 0.2621, 0.6588], ["S", "8f", 0.2079, 0.4765, 0.0286]], "relaxed_in": "r²SCAN+rVV10", "before_relaxation": {"source": "a calculated one from the Alexandria database", "space_group": "C2/c", "cell": {"a": 7.852, "b": 13.822, "c": 6.536, "beta": 92.37}, "sites": [["K", "4e", 0, 0.1363, 0.25], ["Ta", "4e", 0, 0.5554, 0.25], ["S", "8f", 0.0904, 0.2872, 0.6381], ["S", "8f", 0.2102, 0.4955, 0.0011]]}}, "notes_on_the_results": {"notes": ["DFT reaches this structure both by itself and after a learned potential has taken the relaxation's first steps. No distortion of lower symmetry was looked for, except any that an order of spins or orbitals brings, so the crystal may be unstable against one.", "Through its 6 S, Ta shares edges with 2 Ta. That count leaves out K.", "No moments survive from a start with parallel spins.", "The band gap is indirect, from a point near k = (0.48, 0, 0.29) to the zone-boundary point k = (0, 1, 0). The least direct gap lies at the zone-boundary point k = (0, 1, 0). Here k is in the reciprocal axes of the conventional cell."], "on_the_method": {"known_error": "On compounds with a large volume per atom in our tests, it missed measured formation enthalpies by 0.06 eV per atom and volumes by 1.7% on average. Its competing phases and elements may have used any of our builds. Put on one zero, their energies agreed within 0.13 meV per atom in nine of ten, but about one magnetic run in fifty ended in another state."}}, "run_times": {"relaxation_and_ground_state": ["The learned potential PET-MAD, first guess at the structure, which DFT may not use (12 atoms): 10 s on 4 vCPUs (AMD EPYC).", "r²SCAN+rVV10 single point, 3 runs (12 atoms): from 8 s (3×3×3 k-mesh) to 18 s (36 k-points, spin-polarised) on 4 vCPUs (Intel Xeon), summing to 43 s.", "r²SCAN+rVV10 single point (12 atoms, 120 k-points): 4 s on 16 vCPUs (AMD EPYC).", "r²SCAN+rVV10 relaxation, 2 runs (12 atoms): 3 s (3×3×3 k-mesh, 2 steps) and 5 s (36 k-points, 8 steps) on 16 vCPUs (AMD EPYC).", "r²SCAN+rVV10 relaxation (12 atoms, 16 k-points, 6 steps): 17 s on 4 vCPUs (Intel Xeon).", "r²SCAN+rVV10 single point with band energies (12 atoms, 36 k-points, bands at 80 k-points): 16 s on 16 vCPUs (Intel Xeon).", "r²SCAN+rVV10 single point with band energies, 2 runs (12 atoms, 36 k-points): 13 s (bands at 15 k-points) and 14 s (bands at 16 k-points) on 4 vCPUs (Intel Xeon).", "r²SCAN+rVV10+SOC single point with band energies (12 atoms, 3×3×3 k-mesh, bands at 13 k-points): 9 s on 16 vCPUs (Intel Xeon).", "Together these used 16 vCPU-minutes."]}}